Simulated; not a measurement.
{"property": "XPS core-level shifts at a defect", "host": "zinc-blende GaP", "formula": "GaP", "space_group": "F-43m", "defect": "Cd on a site of Ga next to S on a site of P", "symbol": "Cd_Ga–S_P(0)", "charge": 0, "series": ["Core-level shifts of Cd in zinc-blende GaP", "Core-level shifts of S in zinc-blende GaP", "Core-level shifts of the host's atoms around a guest on a site of Ga next to S on a site of P in zinc-blende GaP"], "method": "Every value is calculated by DFT, and not measured, in the plane-wave PAW program VASP 6.6.1. The cell has 216 sites, on a lattice from r²SCAN in our DFT code, with one mean-value k-point, a cutoff of 410 eV, a finer grid for the density than usual and the PAW files Cd, Ga_GW, P_GW and S_GW. The start is the lowest state of this charge in an earlier search of many sites, shapes and spins, in r²SCAN and HSE06. Its relaxation is in the meta-GGA r²SCAN, as a closed shell. That state's bonds, charges and core levels are used to choose at most three atoms, within 5.5 Å of the defect. On that structure, r²SCAN, the screened hybrid HSE06 and the GGA PBEsol give each one's binding energy as the difference of two total energies (ΔSCF), without and with a whole core hole. Its electron leaves the cell, the valence electrons relax, and the atoms and the other core electrons are held. The hole has no spin, and there is no spin–orbit coupling. Such an energy holds a constant of the PAW file, so only its shift is given, from a reference in the same supercell. Our own code aligns each cell with the perfect one by its far atoms' core levels, and takes out the potential of a charged defect's images, as Kumagai and Oba's point charges (Phys. Rev. B 89, 195205) in the crystal's calculated static permittivity. Bader charges are from critic2, with the smooth valence density summed in the whole density's basins, so they can differ from all-electron ones. The warm-ups start from neutral atoms' density, which in a charged cell draws a harmless warning from VASP's mixer (BRMIX).", "definitions": "A positive shift is to a higher binding energy. It's that between two peaks of one sample, with one Fermi level, in the limit of few defects. A defect that moves the Fermi level also moves all the peaks together, which isn't counted. A charged defect's own potential is counted, with no screening by free carriers or by a nearby defect of the other sign. The initial-state part is from the Kohn–Sham core level in the ground state, and the screening part is the rest, which is negative where the electrons screen the hole better than at the reference. The final state is the one that an SCF with a closed shell reached, and there are no satellites, widths or intensities. Few atoms lie beside a dilute defect, so a shift doesn't show that its peak could be seen. A small v is a vacancy.", "lab_check": "This method missed its lab check, whose mark was a mean miss of 25%. On 36 shifts of a host's atom with one or two known bonds changed, r²SCAN's mean miss was 0.63 eV, or 56% of the measured shifts' mean size (59% in HSE06 and 52% in PBEsol). Of the 34 that were measured at 0.3 eV or more, it gave 33 the right sign and 1 almost no shift, but it gave the smaller shift of Si–H in silicon the wrong sign. All are lines of O, C, Si, Ge or As, so no metal's line was checked, and none was measured at a lone defect in a bulk crystal. They are of the same bond at a surface, at an interface or in a film, where its strain, screening and charge differ. Our shift was too large in 13 of the 14 where our defect was charged (mostly O–H), and too small in 15 of the 22 where it was neutral. On 6 shifts between two forms of a guest, mostly in heavily doped or implanted samples, r²SCAN's mean miss was 2.55 eV (89%), with every sign right. Most of that miss is from two shifts in SiO₂ between forms of opposite charge, which it made about 2.5 times too large.", "known_error": "In our tests in r²SCAN, a cell about twice as large moved 35 shifts at 16 charged defects by a mean 0.02 eV (1.5% of their mean size) and at most 0.08, and 12 shifts at 6 neutral ones by a mean 0.04 eV (6%) and at most 0.15, at a deep defect in silicon. A cutoff of 600 eV with harder PAW files for the light elements moved 20 shifts by a mean 0.01 eV (0.7%). Like atoms' core levels in the perfect cells differ by up to 0.04 eV, and mostly by under 0.01, so a shift of under 0.1 eV means little. Searching 61 defects again, with three times the random moves, found a lower state at 7 of their 183 stable charges (4%).", "notes": ["With one k-point, atoms that should be alike beside a deep defect in silicon can differ in their places and shifts, and the most shifted of them is the one given. This host has shown the same error.", "In our tests on a few gas molecules, the frozen core of this PAW file for S made S 2p shifts about 6% larger than all-electron ΔSCF's in PySCF.", "In our tests on a few gas molecules, the frozen core of this PAW file for P made P 2p shifts about 8% larger than all-electron ΔSCF's in PySCF."], "lines": [{"line": "Cd 3d", "atom": "Cd1", "which": "the defect's own Cd", "neighbours_in_r²SCAN": "3 P at 2.48 Å and 1 S at 2.61 Å", "Bader_charge_in_r²SCAN_e": 0.63, "against": "the line of Cd_Ga(-1) in the same crystal", "shift_eV": {"r²SCAN": 0.59, "HSE06": 0.61, "PBEsol": 0.54}, "agreement_between_methods": "The three methods agree on the sign. They span 0.07 eV, or 12% of their mean size.", "parts_in_r²SCAN_eV": {"initial_state": 0.48, "screening": 0.11}, "alignment_and_images_included_in_r²SCAN_eV": 0.21, "reference_sites_in_r²SCAN": [{"neighbours": "4 P at 2.49 Å", "Bader_charge_e": 0.57}]}, {"line": "S 2p", "atom": "S2", "which": "the defect's own S", "neighbours_in_r²SCAN": "3 Ga at 2.39 Å and 1 Cd at 2.61 Å", "Bader_charge_in_r²SCAN_e": -0.88, "against": "the line of S_P(+1) in the same crystal", "shift_eV": {"r²SCAN": -0.54, "HSE06": -0.55, "PBEsol": -0.51}, "agreement_between_methods": "The three methods agree on the sign. They span 0.04 eV, or 8% of their mean size.", "parts_in_r²SCAN_eV": {"initial_state": -0.62, "screening": 0.08}, "alignment_and_images_included_in_r²SCAN_eV": -0.22, "reference_sites_in_r²SCAN": [{"neighbours": "4 Ga at 2.44 to 2.45 Å", "Bader_charge_e": -0.87}]}, {"line": "P 2p", "atom": "P8", "which": "the P whose bonds the defect changes most, or one of several such, which is on or near a site of its own, 2.5 Å from the nearest part of the defect", "neighbours_in_r²SCAN": "3 Ga at 2.32 to 2.33 Å and 1 Cd at 2.48 Å", "Bader_charge_in_r²SCAN_e": -0.8, "against": "the line of P in the perfect crystal", "shift_eV": {"r²SCAN": -0.4, "HSE06": -0.41, "PBEsol": -0.35}, "agreement_between_methods": "The three methods agree on the sign. They span 0.06 eV, or 16% of their mean size.", "parts_in_r²SCAN_eV": {"initial_state": -0.42, "screening": 0.02}, "alignment_and_images_included_in_r²SCAN_eV": -0.01, "reference_sites_in_r²SCAN": [{"neighbours": "4 Ga at 2.36 Å", "Bader_charge_e": -0.8}]}], "structure_in_r²SCAN": {"shape": "One Cd lies on a 4-fold site of Ga, with 3 P at 2.48 Å and 1 S at 2.61 Å. One S lies on a 4-fold site of P, with 3 Ga at 2.39 Å and 1 Cd at 2.61 Å. Those two atoms are 2.61 Å apart.", "largest_force_eV_per_Å": 0.02, "triplet_above_the_closed_shell_at_this_structure_and_k_point_eV": 2.13, "nearest_and_most_shifted_atoms": {"columns": "atom, x, y and z (Å from the defect's middle), Bader charge (e), and initial-state shift (eV; Cd 3d, Ga 2p, P 2p and S 2p) from its own site in the perfect crystal, or for one of the defect's own atoms from its reference. The initial-state shifts of Ga are rough here, with the d shell frozen, which has moved them by up to 0.6 eV, or more than their size", "rows": ["Cd1 0.752 0.755 -0.755 +0.63 +0.48", "S2 -0.752 -0.755 0.755 -0.88 -0.62", "Ga3 0.744 -2.071 2.072 +0.87 +0.45", "Ga4 -2.070 0.744 2.072 +0.87 +0.46", "Ga5 -2.071 -2.071 -0.743 +0.87 +0.46", "P6 -0.742 2.152 -2.151 -0.80 -0.42", "P7 2.151 -0.741 -2.149 -0.80 -0.42", "P8 2.150 2.150 0.741 -0.80 -0.42", "P9 -0.660 -3.395 3.396 -0.80 +0.10", "P10 -3.393 -0.662 3.395 -0.80 +0.10", "P11 -3.393 -3.394 0.663 -0.80 +0.10", "Ga12 0.694 3.454 -3.453 +0.80 -0.13", "Ga13 3.455 0.692 -3.452 +0.80 -0.13", "Ga14 3.454 3.453 -0.691 +0.80 -0.13", "P15 2.079 -3.366 0.634 -0.80 +0.10", "P16 2.079 -0.633 3.367 -0.80 +0.10"]}, "references": {"Cd_Ga(-1)": "One Cd lies on a 4-fold site of Ga, with 4 P at 2.49 Å.", "S_P(+1)": "One S lies on a 4-fold site of P, with 4 Ga at 2.44 to 2.45 Å."}, "primitive_cell_Å": ["2.7260 -2.7260 0.0000", "-2.7260 0.0000 -2.7260", "2.7260 2.7260 0.0000"], "supercell_matrix": [[-3, -6, -3], [-3, 0, 3], [-3, 0, -3]], "nearest_image_Å": 16.4}, "run_times": ["r²SCAN relaxation in VASP, with core levels and a triplet's single point, 3 runs (216 atoms): 1,009 to 1,177 s each on 16 vCPUs (AMD EPYC, Intel Xeon).", "r²SCAN relaxation of the perfect cell in VASP, with core levels (216 atoms): 505 s on 16 vCPUs (AMD EPYC).", "r²SCAN single point in VASP, and its Bader charges in critic2, 4 runs (216 atoms): 687 to 1,056 s each on 16 vCPUs (AMD EPYC, Intel Xeon).", "r²SCAN single points without a core hole and with each, in VASP, from a semilocal warm-up, 4 runs (216 atoms): 903 to 1,482 s each on 16 vCPUs (AMD EPYC, Intel Xeon).", "HSE06 single point without a core hole, in VASP, from a semilocal warm-up, 4 runs (216 atoms): 1,700 to 2,144 s each on 16 vCPUs (AMD EPYC, Intel Xeon).", "HSE06 single point with a core hole, in VASP, from a semilocal warm-up, 6 runs (216 atoms): 1,322 to 2,794 s each on 16 vCPUs (AMD EPYC, Intel Xeon).", "PBEsol single points without a core hole and with each, in VASP, from a semilocal warm-up, 4 runs (216 atoms): 443 to 989 s each on 16 vCPUs (AMD EPYC, Intel Xeon).", "PBEsol single point without a core hole, in VASP, from a semilocal warm-up (216 atoms): 176 s on 16 vCPUs (Intel Xeon)."]}